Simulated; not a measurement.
{"formula": "Zr2Ti3S2", "space_group": "C2/m", "property": "relaxed structure and formation energy", "method": {"name": "r²SCAN", "program": "dft", "known_error": "On compounds other than oxides and halides in our tests, it missed measured formation enthalpies by 0.06 eV per atom and volumes by 1.6% on average. Its competing phases and elements may have used any of our builds. Put on one zero, their energies agreed within 0.13 meV per atom in nine of ten, but about one magnetic run in fifty ended in another state."}, "notes": ["A learned potential took the relaxation's first steps, and DFT finished it. No distortion of lower symmetry was looked for, except any that an order of spins or orbitals brings, so the crystal may be unstable against one.", "The hull is built from a list of measured and predicted phases of these elements, in the same method. Most of those were relaxed by a learned potential and then loosely by DFT, which in a few left the potential's cell as it was.", "In our tests the cohesive energies of 22 transition metals missed by 0.4 eV per atom on average, and a compound carries its elements' errors in proportion.", "The states at the Fermi level are averaged over about 0.1 eV.", "A label such as Ti1 counts that element's sites, in the structure's order.", "Our list of phases has no other structure of this formula, so none was compared."], "structure": {"cell": {"a": 9.779, "b": 3.515, "c": 7.286, "beta": 113.43}, "sites": [["Zr", "4i", 0.3646, 0, 0.2044], ["Ti", "2a", 0, 0, 0], ["Ti", "4i", 0.1278, 0, 0.4433], ["S", "4i", 0.3426, 0, 0.777]], "relaxed_in": "r²SCAN", "before_relaxation": {"source": "a calculated one from the Alexandria database", "space_group": "C2/m", "cell": {"a": 9.779, "b": 3.517, "c": 7.338, "beta": 113.42}, "sites": [["Zr", "4i", 0.3632, 0, 0.2042], ["Ti", "2a", 0, 0, 0], ["Ti", "4i", 0.127, 0, 0.4432], ["S", "4i", 0.343, 0, 0.7758]]}}, "values": {"formation_energy_eV_per_atom": -1.033, "energy_above_hull_meV_per_atom": 67, "cohesive_energy_eV_per_atom": 5.51, "band_gap_eV": 0.0, "states_at_fermi_level_per_eV_per_atom": 0.55, "unenhanced_sommerfeld_coefficient_mJ_per_K2_per_mol_of_atoms": 1.3, "density_g_per_cm3": 5.64, "volume_Å3_per_atom": 16.42, "magnetic_order": "none", "dimensions_of_bonding": 3, "is_polar": false, "nearest_neighbours_Å": {"Ti–S": 2.47, "Zr–S": 2.73}, "neighbours": {"Zr": "4 S (2 at 2.73, 1 at 2.81 and 1 at 3.03 Å), 8 Ti at 2.94 to 3.41 Å and 4 Zr (2 at 3.42 and 2 at 3.52 Å)", "Ti1": "4 S at 2.47 Å, 6 Zr (4 at 2.94 and 2 at 3.27 Å) and 2 Ti at 2.96 Å", "Ti2": "3 S (2 at 2.47 and 1 at 2.50 Å), 4 Ti (2 at 2.81, 1 at 2.93 and 1 at 2.96 Å) and 5 Zr (2 at 3.03, 2 at 3.09 and 1 at 3.41 Å)", "S": "5 Ti (4 at 2.47 and 1 at 2.50 Å) and 4 Zr (2 at 2.73, 1 at 2.81 and 1 at 3.03 Å)"}, "lowest_mixture_of_other_formulas": [{"formula": "ZrTi2S", "space_group": "Cmcm", "share_of_atoms": 0.857, "formation_energy_eV_per_atom": -0.974, "structure_is_from": "Alexandria"}, {"formula": "ZrS", "space_group": "P-6m2", "share_of_atoms": 0.143, "formation_energy_eV_per_atom": -1.859, "structure_is_by_analogy": true}], "energy_above_that_mixture_meV_per_atom": 67}, "notes_on_the_results": {"notes": ["Through its 4 S, Zr shares edges with 3 Zr and 4 Ti, and corners with 6 Zr (Zr–S–Zr 80 to 139°) and 12 Ti. Through its 4 S, Ti1 shares edges with 6 Zr and 4 Ti, and corners with 4 Zr and 8 Ti (Ti–S–Ti 135 to 137°). Through its 3 S, Ti2 shares edges with 1 Zr and 3 Ti, and corners with 10 Zr and 6 Ti (Ti–S–Ti 91 to 137°).", "The formation energy is relative to ω-Zr (lower in r²SCAN than its usual form), ω-Ti (lower in r²SCAN than its usual form) and orthorhombic S₈.", "No lower state came from starting with parallel or opposed spins."]}, "run_times": {"relaxation_and_ground_state": ["The learned potential PET-MAD, first guess at the structure, which DFT may not use (7 atoms): 11 s on 4 vCPUs (AMD EPYC).", "r²SCAN single point, 8 runs (7 atoms): from 8 s (288 k-points, light settings) to 40 s (288 k-points, spin-polarised, light settings) on 4 vCPUs (Intel Xeon), summing to 2.7 min.", "r²SCAN single point, 4 runs: from 12 s (7 atoms, 810 k-points) to 22 s (14 atoms, 144 k-points, spin-polarised, light settings) on 16 vCPUs (Intel Xeon), summing to 58 s.", "r²SCAN relaxation (7 atoms, 384 k-points, 7 steps): 17 s on 16 vCPUs (Intel Xeon).", "r²SCAN single point with band energies (7 atoms, 432 k-points, bands at 516 k-points): 12 s on 16 vCPUs (Intel Xeon).", "Together these used 35 vCPU-minutes."]}}